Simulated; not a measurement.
{"series": "S atoms through openings in monolayer 1H-WS₂", "what_changes": "the opening", "about": "These values are gathered from the members' own records, and the series may have further members that aren't given here. A pair of members is compared in the methods that have both. The methods disagree on it if two put it in opposite orders, each by more than any stated margin, and it's otherwise too close to tell if one is within that margin. Signs are counted likewise. A percentage is null where the mean size is within the margin. Agreement between methods doesn't show that they're right.", "quantities": [{"quantity": "the barrier for one neutral atom to pass through, from where it lands on the upper face (0 where it falls into the opening; a low one can hide a deep trap, as it leaves out the energy to get away), in eV", "methods_and_checks": ["Plane-wave PAW DFT in VASP 6.6.1, on a neutral, free-standing sheet. r²SCAN+rVV10 (in TaS₂ and NbS₂, rev-vdW-DF2) relaxed the minima and paths, which the learned potential PET-MAD-S 1.6 proposed, and the other functionals are single points at its structures. Energies are static, with no zero-point terms. This kind missed its only measured barrier: r²SCAN+rVV10 gives 4.2 eV for H through flat graphene, four times the 1.0 eV that one lab infers for it (Sun et al., arXiv:1912.09220), perhaps of another process. H's binding to graphene is within 3% of a value inferred from its lifetime on graphite, and Si's bond in graphene's vacancy within 4% of its imaged length. Six of seven observed sites or moments are right. The exception is H on h-BN, which is seen on B in a thin film, and here rests unbonded. Nothing is checked for the chalcogenides, or for a barrier at a defect. The search can miss a lower path or minimum. Two random cases that were searched again, harder and from another seed, gave the same within 1 meV, which is too few to say how often. The cell's size is still untested for atoms. The other functionals are at the main one's lattice constant, so part of their spread is strain. In graphene and h-BN, RPBE gains about 0.8 eV for each Å by which the sheet's bonds lengthen in all, which can be most of a low barrier, and rev-vdW-DF2 a third of that. "], "members": [{"member": "no defect", "note": "In r²SCAN+rVV10 the top lies 4.1 eV over the free atom, so a landed atom leaves the sheet more easily than it passes, unless leaving has as high a barrier, which wasn't calculated. The guest is one of the sheet's own elements, so it can fill an empty site, or change places with one of the sheet's atoms. Only its own passage was searched, and such an exchange may be far easier, so no rate is given. At the top of the path the guest has pulled one of the sheet's atoms from its place.", "r²SCAN+rVV10": 5.93, "HSE06+D3(BJ)": 6.03, "rev-vdW-DF2": 5.66, "RPBE+D3(0)": 5.82}, {"member": "one S vacancy in the upper face", "note": "In r²SCAN+rVV10 the top lies 1.2 eV over the free atom, so a landed atom leaves the sheet more easily than it passes, unless leaving has as high a barrier, which wasn't calculated. The guest is one of the sheet's own elements, so it can fill an empty site, or change places with one of the sheet's atoms. Only its own passage was searched, and such an exchange may be far easier, so no rate is given. At the top of the path the guest has pulled one of the sheet's atoms from its place.", "r²SCAN+rVV10": 7.36, "HSE06+D3(BJ)": 7.7, "rev-vdW-DF2": 7.15, "RPBE+D3(0)": 7.1}, {"member": "two S vacancies, one in each face and as close as they can be", "note": "In r²SCAN+rVV10 the top lies 2.7 eV under the free atom, so the barrier and any rate are only those of moving between two bound sites, and not of getting free. In r²SCAN+rVV10 the cell's moment is 0 μB at the upper landing and 2 at the top, so the barrier assumes that the spin changes freely on the way. In r²SCAN+rVV10 the opening holds the atom 4.1 eV more tightly than the perfect sheet's face does, so getting away costs more than passing. The guest is one of the sheet's own elements, so it can fill an empty site, or change places with one of the sheet's atoms. Only its own passage was searched, and such an exchange may be far easier, so no rate is given.", "r²SCAN+rVV10": 3.27, "HSE06+D3(BJ)": 3.16, "rev-vdW-DF2": 3.48, "RPBE+D3(0)": 3.43}], "agreement": {"margin": 0.1, "all methods": {"on_each_member's_sign": {"agree": 3, "disagree": 0}, "on_each_pair's_order": {"agree": 3, "disagree": 0}}, "HSE06+D3(BJ) against r²SCAN+rVV10": {"on_each_member's_sign": {"agree": 3, "disagree": 0}, "on_each_pair's_order": {"agree": 3, "disagree": 0}, "mean_difference": 0.11, "mean_absolute_difference_as_percent_of_the_mean_size": 3.3, "mean_absolute_difference_in_changes_between_members_as_percent_of_their_mean_size": 11.0}, "rev-vdW-DF2 against r²SCAN+rVV10": {"on_each_member's_sign": {"agree": 3, "disagree": 0}, "on_each_pair's_order": {"agree": 3, "disagree": 0}, "mean_difference": -0.09, "mean_absolute_difference_as_percent_of_the_mean_size": 4.2, "mean_absolute_difference_in_changes_between_members_as_percent_of_their_mean_size": 11.7}, "RPBE+D3(0) against r²SCAN+rVV10": {"on_each_member's_sign": {"agree": 3, "disagree": 0}, "on_each_pair's_order": {"agree": 3, "disagree": 0}, "mean_difference": -0.07, "mean_absolute_difference_as_percent_of_the_mean_size": 3.2, "mean_absolute_difference_in_changes_between_members_as_percent_of_their_mean_size": 10.3}}}, {"quantity": "the atom's binding energy in the deepest minimum that was found at the opening with the sheet's atoms in their places, from the free atom (positive where it binds), in eV", "methods_and_checks": ["Plane-wave PAW DFT in VASP 6.6.1, on a neutral, free-standing sheet. r²SCAN+rVV10 (in TaS₂ and NbS₂, rev-vdW-DF2) relaxed the minima and paths, which the learned potential PET-MAD-S 1.6 proposed, and the other functionals are single points at its structures. Energies are static, with no zero-point terms. This kind missed its only measured barrier: r²SCAN+rVV10 gives 4.2 eV for H through flat graphene, four times the 1.0 eV that one lab infers for it (Sun et al., arXiv:1912.09220), perhaps of another process. H's binding to graphene is within 3% of a value inferred from its lifetime on graphite, and Si's bond in graphene's vacancy within 4% of its imaged length. Six of seven observed sites or moments are right. The exception is H on h-BN, which is seen on B in a thin film, and here rests unbonded. Nothing is checked for the chalcogenides, or for a barrier at a defect. The search can miss a lower path or minimum. Two random cases that were searched again, harder and from another seed, gave the same within 1 meV, which is too few to say how often. The cell's size is still untested for atoms. The other functionals are at the main one's lattice constant, so part of their spread is strain. In graphene and h-BN, RPBE gains about 0.8 eV for each Å by which the sheet's bonds lengthen in all, which can be most of a low barrier, and rev-vdW-DF2 a third of that. "], "members": [{"member": "no defect", "note": "At the top of the path the guest has pulled one of the sheet's atoms from its place.", "r²SCAN+rVV10": 1.84, "HSE06+D3(BJ)": 1.93, "rev-vdW-DF2": 1.98, "RPBE+D3(0)": 1.86}, {"member": "one S vacancy in the upper face", "note": "At the top of the path the guest has pulled one of the sheet's atoms from its place.", "r²SCAN+rVV10": 6.14, "HSE06+D3(BJ)": 6.59, "rev-vdW-DF2": 6.18, "RPBE+D3(0)": 5.77}, {"member": "two S vacancies, one in each face and as close as they can be", "r²SCAN+rVV10": 5.93, "HSE06+D3(BJ)": 6.38, "rev-vdW-DF2": 5.96, "RPBE+D3(0)": 5.56}], "agreement": {"margin": 0.1, "all methods": {"on_each_member's_sign": {"agree": 3, "disagree": 0}, "on_each_pair's_order": {"agree": 3, "disagree": 0}}, "HSE06+D3(BJ) against r²SCAN+rVV10": {"on_each_member's_sign": {"agree": 3, "disagree": 0}, "on_each_pair's_order": {"agree": 3, "disagree": 0}, "mean_difference": 0.33, "mean_absolute_difference_as_percent_of_the_mean_size": 7.1, "mean_absolute_difference_in_changes_between_members_as_percent_of_their_mean_size": 8.4}, "rev-vdW-DF2 against r²SCAN+rVV10": {"on_each_member's_sign": {"agree": 3, "disagree": 0}, "on_each_pair's_order": {"agree": 3, "disagree": 0}, "mean_difference": 0.07, "mean_absolute_difference_as_percent_of_the_mean_size": 1.5, "mean_absolute_difference_in_changes_between_members_as_percent_of_their_mean_size": 2.6}, "RPBE+D3(0) against r²SCAN+rVV10": {"on_each_member's_sign": {"agree": 3, "disagree": 0}, "on_each_pair's_order": {"agree": 3, "disagree": 0}, "mean_difference": -0.24, "mean_absolute_difference_as_percent_of_the_mean_size": 5.5, "mean_absolute_difference_in_changes_between_members_as_percent_of_their_mean_size": 9.1}}}]}